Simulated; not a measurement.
{"formula": "Rb4K3LiBr8", "space_group": "R-3m", "property": "Bader charges", "method": {"name": "r²SCAN+rVV10, with Bader's analysis of the density", "program": "our DFT code", "known_error": "In our tests on over 100 crystals, our DFT code's and VASP's mean charges of an element differed by 0.01 e in the median, and by about 0.3 e at most, in perchlorates, where our DFT code's match a calculation with all the electrons."}, "notes": ["A Bader charge is not an oxidation state: in a salt it's usually smaller, and in an alloy it also counts how the atoms share the space.", "Our own script averages the atoms' charges, and gives any maximum of the density on a bond between two like atoms of a non-metal or metalloid to those atoms.", "The remaining notes are on the crystal's structure and ground state.", "The gap of a halide in r²SCAN+rVV10 is typically 25 to 35% too narrow, by our tests."], "structure": {"cell": {"a": 9.278, "c": 22.951}, "sites": [["Rb", "3a", 0, 0, 0], ["Rb", "9e", 0.5, 0, 0], ["K", "9d", 0.5, 0, 0.5], ["Li", "3b", 0, 0, 0.5], ["Br", "6c", 0, 0, 0.2454], ["Br", "18h", 0.1569, 0.8431, 0.5743]], "relaxed_in": "r²SCAN+rVV10", "starting_structure": "a calculated one from the Alexandria database"}, "values": {"mean_charges_e": {"Rb": 0.83, "K": 0.83, "Li": 0.94, "Br": -0.84}, "mean_basin_volumes_Å3": {"Rb": 29.2, "K": 21.6, "Li": 5.0, "Br": 47.4}}, "ground_state": {"method": "r²SCAN+rVV10", "program": "our DFT code", "energy_above_hull_meV_per_atom": 40, "magnetic_order": "none"}, "notes_on_the_results": {"notes": ["The remaining notes are on the crystal's structure and ground state.", "The crystal's relaxation began in space group C2/m with 16 atoms in the primitive cell, and ended within 0.03 Å of the higher symmetry of space group R-3m."]}, "run_times": {"this_property": ["Our DFT code, r²SCAN+rVV10 single point with Bader charges (16 atoms, 4×4×4 k-mesh): 7 s on 16 vCPUs (AMD EPYC)."]}}